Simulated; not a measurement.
{"formula": "NaNp2F8", "space_group": "C2/m", "property": "relaxed structure and formation energy", "method": {"name": "r²SCAN", "program": "dft", "known_error": "On compounds of Pa to Cm in our tests, with or without rVV10, it missed over 50 measured formation enthalpies by 0.07 to 0.08 eV per atom and 147 volumes by 2.2% on average."}, "notes": ["A learned potential took the relaxation's first steps, and DFT finished it. No distortion of lower symmetry was looked for, except any that an order of spins or orbitals brings, so the crystal may be unstable against one.", "The values with spin–orbit coupling rest on a further run, with no atom moved and the spins started along c. All the others leave it out. With Pa to Cm we haven't tested the coupling's effect on the formation energy against measurement, and it can differ much between functionals and between programs.", "The hull is built from a list of measured and predicted phases of these elements, in the same method. Most of those were relaxed by a learned potential and then loosely by DFT, which in a few left the potential's cell as it was.", "In our tests the cohesive energies of Th to Cm missed by up to 1 eV per atom.", "The states at the Fermi level are averaged over about 0.1 eV.", "A label such as F1 counts that element's sites, in the structure's order.", "The formation energy is relative to bcc Na, α-Np and F₂ molecules.", "Our list of phases has no other structure of this formula, so none was compared.", "A partly filled 5f shell has several states in r²SCAN, and a calculation can end in one that is up to 0.1 eV per atom above the lowest, with another gap and another ranking of the magnetic orders.", "The moments on neptunium are the spins alone, without the orbital moment, which opposes the spin and is usually as large or larger. The real moments on neptunium, and their order, may be quite different, or they may vanish.", "Neptunium has no stable isotope, so this crystal is radioactive.", "r²SCAN can give a metal moments that are too large, or that the real one lacks, and can choose the wrong order."], "caution": "Some of these results are doubtful; see the notes after them.", "structure": {"cell": {"a": 13.891, "b": 3.924, "c": 5.588, "beta": 113.91}, "sites": [["Na", "2a", 0, 0, 0], ["Np", "4i", 0.3382, 0, 0.3369], ["F", "4i", 0.0987, 0, 0.4393], ["F", "4i", 0.1767, 0, 0.9487], ["F", "4i", 0.2932, 0, 0.6913], ["F", "4i", 0.4801, 0, 0.245]], "relaxed_in": "r²SCAN", "before_relaxation": {"source": "a calculated one from the Alexandria database", "space_group": "C2/m", "cell": {"a": 14.636, "b": 3.82, "c": 5.716, "beta": 110.19}, "sites": [["Na", "2a", 0, 0, 0], ["Np", "4i", 0.332, 0, 0.3217], ["F", "4i", 0.0995, 0, 0.4555], ["F", "4i", 0.183, 0, 0.9599], ["F", "4i", 0.2859, 0, 0.674], ["F", "4i", 0.4626, 0, 0.2149]]}}, "values": {"formation_energy_eV_per_atom": -3.922, "energy_above_hull_meV_per_atom": 2, "cohesive_energy_eV_per_atom": 5.45, "band_gap_eV": 0.0, "states_at_fermi_level_per_eV_per_atom": 0.8, "unenhanced_sommerfeld_coefficient_mJ_per_K2_per_mol_of_atoms": 1.88, "density_g_per_cm3": 7.74, "volume_Å3_per_atom": 12.66, "magnetic_order": "ferromagnetic", "kind_of_order_is_decided_in_this_method": false, "net_moment_μB_per_formula_unit": 7.0, "formation_energy_with_spin_orbit_eV_per_atom": -3.901, "band_gap_with_spin_orbit_eV": 0.0, "states_at_fermi_level_with_spin_orbit_per_eV_per_atom": 0.73, "dimensions_of_bonding": 3, "is_polar": false, "nearest_neighbours_Å": {"Np–F": 2.23, "Na–F": 2.28}, "neighbours": {"Na": "8 F (2 at 2.28, 4 at 2.47 and 2 at 2.58 Å) [distorted NaF₈ cube]", "Np": "10 F at 2.23 to 2.65 Å", "F1": "1 Na at 2.28 Å and 2 Np at 2.30 Å", "F2": "3 Np (1 at 2.41 and 2 at 2.48 Å) and 1 Na at 2.58 Å", "F3": "3 Np (1 at 2.31 and 2 at 2.64 Å)", "F4": "2 Np at 2.23 and 2.65 Å and 2 Na at 2.47 Å"}, "shortest_distances_of_other_pairs_Å": {"Na–Na": 3.92, "Np–Np": 3.92, "Na–Np": 3.98}, "lowest_mixture_of_other_formulas": [{"formula": "NpF3", "space_group": "P6_3cm", "share_of_atoms": 0.364, "formation_energy_eV_per_atom": -4.219, "structure_is_by_analogy": true}, {"formula": "NaNp2F9", "space_group": "Cc", "share_of_atoms": 0.364, "formation_energy_eV_per_atom": -3.867, "structure_is_by_analogy": true}, {"formula": "Na2NpF6", "space_group": "Immm", "share_of_atoms": 0.273, "formation_energy_eV_per_atom": -3.605, "structure_is_from": "our own calculations"}], "energy_above_that_mixture_meV_per_atom": 2}, "notes_on_the_results": {"notes": ["Through its 8 F, Na shares edges with 2 Na and 8 Np, and corners with 2 Np. Through its 10 F, Np shares faces with 2 Np, edges with 4 Na and 5 Np, and a corner with 1 Na.", "The NaNp₂F₉ in the mixture lies 4 meV per atom below a measured form, which is in space group Pnma (COD 2106862).", "The magnetic order is undecided, since the lowest states are too close to rank with confidence.", "Its Fermi level lies about 0.1 eV above a gap of about 0.6 eV, with 1 electron between them for every 11 atoms, and about 0.1 eV below a gap of about 1.1 eV, with 1 hole between them for every 11 atoms. r²SCAN puts the filled 5f levels of neptunium too high and the empty ones too low, which can close a gap, and then makes its magnetic order unreliable. Such salts are usually insulators, so the real crystal may well have a gap."]}, "run_times": {"relaxation_and_ground_state": ["The learned potential PET-OMat, first guess at the structure, which DFT may not use (11 atoms): 8 s on 4 vCPUs (Intel Xeon).", "r²SCAN single point, 7 runs (11 atoms, spin-polarised): from 48 s (64 k-points) to 2.0 min (135 k-points, light settings) on 4 vCPUs (Intel Xeon), summing to 9.1 min.", "r²SCAN single point, 20 runs (spin-polarised): from 12 s (11 atoms, 200 k-points, light settings) to 2.2 min (44 atoms, 36 k-points, light settings) on 16 vCPUs, summing to 17 min.", "r²SCAN relaxation, 2 runs (11 atoms, spin-polarised): 62 s (315 k-points, 2 steps) and 4.5 min (288 k-points, 11 steps) on 16 vCPUs (Intel Xeon).", "r²SCAN single point with band energies, 2 runs (11 atoms, 800 k-points, spin-polarised): 2.0 min (bands at 20 k-points) and 2.5 min (bands at 414 k-points) on 16 vCPUs (Intel Xeon).", "r²SCAN single point with density of states (11 atoms, 144 k-points, 1,152-point k-mesh for the density of states, spin-polarised): 38 s on 16 vCPUs (Intel Xeon).", "r²SCAN+SOC single point with density of states (11 atoms, 144 k-points, 1,152-point k-mesh for the density of states): 1.7 min on 16 vCPUs (AMD EPYC).", "Together these used 8.5 vCPU-hours."]}}